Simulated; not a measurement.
{"formula": "La6Mg5Al", "space_group": "Cmmm", "property": "optical response and colour of a metal", "method": {"name": "r²SCAN", "program": "dft", "known_error": "In our tests on 21 metals, its reflectance near 633 nm missed the measured one by 4 percentage points in the median, but by 19 to 28 in copper, TiN and AuAl₂, and in an earlier test by 38 in VN."}, "notes": ["The spectrum is that of independent particles, without local fields or spin–orbit coupling. The free electrons' damping isn't calculated, but taken as 0.1 eV. The transitions between bands are smeared by 0.1 eV, and their lifetimes, which would smooth peaks and dips, are left out.", "A reflectance is a flat surface's at normal incidence, and the colour is that of its mirror reflection in daylight. They and ε are means over polarisations. The film is free-standing and has that mean ε, and the sunlight is AM1.5G. The sphere is far smaller than the wavelength, and a value for a range is a mean over photon energy.", "r²SCAN misplaces the f levels of La, so the transitions from or to them are unreliable.", "The lowest plasmon is taken as the first energy at which ε₁ rises through zero with an ε₂ under 2, or under 5 if that zero is sharp. The strongest peak of energy loss can lie far higher. Over 8 eV ε₁ often grazes zero, so the plasmon can be many eV wide, and another zero could have counted. Its energy hasn't been tested against measurement."], "values": {"unscreened_plasma_energy_of_free_electrons_eV": 2.42, "least_unscreened_plasma_energy_over_polarisations_eV": 2.05, "polarisation_of_plasmon_and_onset": "along c", "lowest_plasmon_eV": 10.78, "interband_onset_eV": null, "reflectance_percent": {"450 nm": 58, "550 nm": 59, "633 nm": 63, "650 nm": 63}, "permittivity_at_633_nm": {"ε1": -8.2, "ε2": 21}, "interband_ε2": {"0.5 eV": 42, "0.75 eV": 29, "1 eV": 34, "1.25 eV": 35, "1.5 eV": 30, "2 eV": 20, "3 eV": 10, "5 eV": 3.7}, "plasmonic_quality_−ε1/ε2_at_633_nm": 0.39, "colour_CIELAB": {"L*": 81, "a*": 3, "b*": 1, "C*": 3}, "sunlight_absorbed_by_an_opaque_piece_percent": 40, "daylight_through_a_10_nm_film_percent": 26, "width_of_hyperbolic_range_eV": 0.0, "absorption_of_a_small_sphere_in_water_um2_per_um3": {"400 to 700 nm": 18, "700 to 1350 nm": 4.5}, "mean_interband_ε2_from_800_to_2500_nm": 33}, "structure": {"cell": {"a": 5.558, "b": 16.688, "c": 7.956}, "sites": [["La", "4k", 0, 0, 0.2633], ["La", "8n", 0, 0.3379, 0.2584], ["Mg", "2b", 0.5, 0, 0], ["Mg", "4i", 0, 0.168, 0], ["Mg", "4j", 0, 0.1713, 0.5], ["Al", "2c", 0.5, 0, 0.5]], "relaxed_in": "r²SCAN", "starting_structure": "a calculated one from the Alexandria database"}, "ground_state": {"method": "r²SCAN", "program": "dft", "energy_above_hull_meV_per_atom": 10, "magnetic_order": "none"}, "notes_on_the_results": {"notes": ["The free electrons' plasma energy is 2.42 eV (2.3 along a, 2.1 along b and 2.8 along c). The plasmon is given for light polarised along c, where the crystal conducts best. That polarisation's ε₁ first rises through zero at 0.69 eV, but with an ε₂ of 29 that is too damped to count as a plasmon. The lowest zero that is sharp, or has little loss, is the plasmon at 10.78 eV. By axis, the lowest plasmons are: 4.97 eV (a zero at 0.65 eV is too damped) along a, 4.93 eV (a zero at 0.70 eV is too damped) along b and none under 8 eV (a zero at 0.69 eV is too damped) along c.", "Up to 8 eV, the mean ε₂ of the transitions between bands has a local peak of 5.4 at 5.4 eV. For light polarised along c, the ε₂ of the transitions between bands is already over 1 at 0.3 eV, the lowest energy that is looked at, so no onset is given. A clear window, in which it stays under 1 just above the plasmon, is looked for only where the plasmon lies under 5 eV.", "Between 0.5 and 5 eV, a small sphere of it in water absorbs with its most prominent peak at 4.48 eV, where its cross-section for each volume is 133 μm² per μm³ and ε is −2.7 + 3.0i for the polarisation that absorbs most. The sphere's plasmon needs ε₁ near −3.5 and a small ε₂.", "From 4.93 eV to 5.18 eV, ε₁ is negative for one polarisation and positive for another, and that is the widest of several such stretches. But to count as hyperbolic it has to be larger in size than ε₂ in both, and no such range is 0.05 eV wide. Within that stretch it comes nearest at 4.95 eV, where ε is −0.21 + 2.8i along a, 0.24 + 3.3i along b and −0.04 + 3.7i along c."]}, "run_times": {"this_property": ["r²SCAN single point with independent-particle optics (12 atoms, 160 k-points, 80-point k-mesh for the optics, 234 bands, k·p interpolation between the k-points): 3.2 min on 4 vCPUs (AMD EPYC)."]}}